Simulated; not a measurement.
{"formula": "Ba2SiTe4", "space_group": "P2_1/m", "property": "Bader charges", "method": {"name": "r²SCAN+rVV10, with Bader's analysis of the density", "program": "our DFT code", "known_error": "In our tests on over 100 crystals, our DFT code's and VASP's mean charges of an element differed by 0.01 e in the median, and by about 0.3 e at most, in perchlorates, where our DFT code's match a calculation with all the electrons."}, "notes": ["Sites are numbered by element in the order of the structure's list, and are given only where an element's atoms differ by 0.05 e or more.", "A Bader charge is not an oxidation state: in a salt it's usually smaller, and in an alloy it also counts how the atoms share the space.", "Our own script averages the atoms' charges, and gives any maximum of the density on a bond between two like atoms of a non-metal or metalloid to those atoms.", "The values leave out spin–orbit coupling.", "The remaining notes are on the crystal's structure and ground state.", "The gap in r²SCAN+rVV10 is typically 20 to 30% too narrow, by our tests.", "With spin–orbit coupling a gap in r²SCAN+rVV10 is usually too narrow, so it needn't be nearer the real one than the gap without."], "caution": "The crystal's structure or ground state is in some doubt; see the notes after the results.", "values": {"mean_charges_e": {"Ba": 1.44, "Si": 0.97, "Te": -0.96}, "charges_of_unlike_sites_e": {"Te1": -1.01, "Te2": -0.99, "Te3": -0.93}, "mean_basin_volumes_Å3": {"Ba": 29.4, "Si": 15.0, "Te": 46.5}}, "structure": {"cell": {"a": 7.493, "b": 7.603, "c": 9.628, "beta": 108.83}, "sites": [["Ba", "2e", 0.2179, 0.25, 0.05], ["Ba", "2e", 0.278, 0.25, 0.5747], ["Si", "2e", 0.7909, 0.25, 0.2075], ["Te", "2e", 0.5927, 0.25, 0.3741], ["Te", "2e", 0.6252, 0.25, 0.9351], ["Te", "4f", 0.0091, 0.5075, 0.2699]], "relaxed_in": "r²SCAN+rVV10", "starting_structure": "a calculated one from the Materials Project"}, "ground_state": {"method": "r²SCAN+rVV10", "program": "our DFT code", "energy_above_hull_meV_per_atom": 3, "magnetic_order": "none"}, "notes_on_the_results": {"notes": ["The remaining notes are on the crystal's structure and ground state.", "Learned potentials relaxed some other structures of this formula and put them higher, and DFT didn't calculate them, so one may still be lower."]}, "run_times": {"this_property": ["Our DFT code, r²SCAN+rVV10 single point with Bader charges (14 atoms, 80 k-points): 20 s on 16 vCPUs (AMD EPYC)."]}}